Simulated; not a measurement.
{"formula": "CuGaTe2", "space_group": "I-42d", "property": "the elastic constants, and the bulk, shear and Young's moduli, in a hybrid", "method": {"name": "small strains in a hybrid, starting from the crystal as relaxed in HSEsol", "program": "dft", "run_in": "HSEsol", "as_run": ["The DFT code strained the relaxed crystal in HSEsol. Its stresses are corrected for a coarse k-mesh by runs of r²SCAN."], "in_general": "The crystal is strained slightly along each independent direction, in the hybrid that relaxed it and its own magnetic order. Each cell's atoms are relaxed on a coarse k-mesh, and r²SCAN's change of stress on a fine one corrects for that, except in a magnetic or correlated insulator, or where a strain nearly closes r²SCAN's gap. The moduli are Hill's means at 0 K. The DFT code relaxes the crystal and each strained cell's atoms, and gives the stresses. Our own scripts combine them and fit the constants."}, "notes": ["The DFT code strained the relaxed crystal in HSEsol. Its stresses are corrected for a coarse k-mesh by runs of r²SCAN."], "values": {"bulk_modulus_in_GPa": 58, "shear_modulus_in_GPa": 29, "Young's_modulus_in_GPa": 74}, "structure": {"cell": {"a": 5.988, "c": 11.895}, "sites": [["Cu", "4a", 0, 0, 0], ["Ga", "4b", 0, 0, 0.5], ["Te", "8d", 0.2412, 0.25, 0.125]], "relaxed_in": "HSEsol", "starting_structure": "a calculated one from the Materials Project"}, "notes_on_the_results": {"notes": ["Elastic constants in GPa (atoms relaxed under strains of about 1%, x along a and y in the plane of a and b): C₁₁ = 82.9, C₁₂ = 45.0, C₁₃ = 45.7, C₃₃ = 83.2, C₄₄ = 38.4, C₆₆ = 38.3.", "A polycrystal, by Hill's mean: bulk modulus 58.0 GPa, shear modulus 28.8 GPa, Young's modulus 74.1 GPa, Poisson's ratio 0.29.", "Held at the hybrid's lattice and not its own, and with its atoms relaxed, r²SCAN gives a bulk modulus of 61.5 GPa and a shear modulus of 28.7 GPa."]}, "run_times": {"this_calculation": ["r²SCAN relaxation in a fixed cell for the elastic constants, 5 runs (8 atoms, 245 k-points): from 13 s to 37 s (both of those: 4 steps) on 16 vCPUs, summing to 1.8 min.", "HSEsol relaxation in a fixed cell for the elastic constants, 4 runs (8 atoms, 75 k-points, 3 steps): 2.8 to 5.8 min each on 16 vCPUs, summing to 16 min.", "r²SCAN single point for the elastic constants, 8 runs (8 atoms): from 9 s (75 k-points) to 25 s (245 k-points) on 4 vCPUs (AMD EPYC), summing to 2.1 min.", "Together these used 5.0 vCPU-hours."]}}